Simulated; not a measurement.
{"formula": "MnZn3", "space_group": "P6_3/mmc", "property": "orbital make-up of the electronic states", "method": {"name": "r²SCAN, with Löwdin's projections of the states", "program": "our DFT code", "known_error": "In our tests on 61 crystals, our DFT code and VASP agreed within 0.05 eV on a centre and 1 point on a share nine times in ten, but another choice of orbitals often changes a share by 10 to 60% of itself, and typically moves a centre by 0.1 eV, or by 0.3 for an early metal's d and 0.7 for a metal's p."}, "notes": ["Our DFT code projects the states on free atoms' orbitals, made orthogonal by Löwdin's method, and our own script averages over energy, so counts and shares are approximate.", "A shell's centre is the mean energy of the middle 80% of its filled states, over all its element's atoms, and its marks are the means around their 10% and 90% points. Its count includes its share of the bonds, so a formally empty shell has one too.", "In our tests against measurement (in arXiv:1505.05245 and arXiv:2007.11150), r²SCAN put the d states of Zn and Cd 1.6 to 3.2 eV too high.", "Energies are from the Fermi level, and states are counted down to −12 eV, or −17 for Zn 3d. A shell may have gaps between its marks, so its centre is a mean and needn't be a level. Weight in a distant band can pull a mark far out, and the centre too.", "Densities of states are of both spins, and are converged to about 5%, except beside narrow peaks and in dips. Those at the Fermi level are averaged over about 0.1 eV, so beside a steep edge they take in its tail.", "The remaining notes are on the crystal's structure and ground state.", "r²SCAN can give a metal moments that are too large, or that the real one lacks, and can choose the wrong order."], "caution": "Some of these results are doubtful; see the notes after them.", "structure": {"cell": {"a": 5.474, "c": 4.309}, "sites": [["Mn", "2c", "1/3", "2/3", 0.25], ["Zn", "6h", 0.8331, 0.6662, 0.25]], "relaxed_in": "r²SCAN", "starting_structure": "a calculated one from the Open Quantum Materials Database"}, "values": {"filled_shells": {"Mn 3d": {"electrons_per_atom": 5.8, "centre_eV": -3.0, "lower_mark_eV": -4.6, "upper_mark_eV": -1.0}, "Zn 3d": {"electrons_per_atom": 10.0, "centre_eV": -7.71, "lower_mark_eV": -8.3, "upper_mark_eV": -7.2}}, "states_at_the_fermi_level_per_eV_per_atom": 0.39, "mean_states_per_eV_per_atom_in_ranges_from_the_fermi_level": {"−1.5 to 0 eV": 0.38, "−0.3 to 0 eV": 0.44, "0 to 0.3 eV": 0.35, "0 to 1.5 eV": 0.4}, "shares_at_the_fermi_level_percent": {"Mn 3d": 46, "Zn 3d": 2, "the rest": 52}, "states_at_the_fermi_level_per_eV_per_atom_of_its_element": {"Mn 3d": 0.73, "Zn 3d": 0.01}}, "ground_state": {"method": "r²SCAN", "program": "our DFT code", "energy_above_hull_meV_per_atom": 0, "magnetic_order": "ferromagnetic"}, "notes_on_the_results": {"notes": ["Within 1.5 eV of the Fermi level the density of states, per eV and atom and averaged over about 0.1 eV, is highest (0.69) at +1.45 eV. Within 1.5 eV of the Fermi level it is lowest (0.28) at +0.60 eV.", "The rest of the states lies in shells that aren't named, such as most elements' outer s, or in no orbital, as between the atoms. At the Fermi level it is so large that the named shells are a poor description. Most metals' empty p shells aren't projected on, so their neighbours' counts and shares take in part of that weight."]}, "run_times": {"this_property": ["Our DFT code, r²SCAN single point with density of states (8 atoms, 8×8×8 k-mesh, 2,940-point k-mesh for the density of states, spin-polarised): 27 s on 16 vCPUs (AMD EPYC)."]}}